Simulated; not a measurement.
{"property": "core-level binding energies and their shifts (XPS)", "surface": "bare Mo(110)", "species": "Sn(NMe2)4 (tetrakis(dimethylamido)tin), after a reaction on the surface. It is split into C4H12N2Sn (bonded to the surface's Mo) and 2 × C2H6N (bonded to the surface's Mo). Within the adsorbate 2 Sn–N bonds opened.", "structure_from": "r²SCAN+rVV10 in our DFT code relaxed it, after a search with a learned potential. That search was for the whole adsorbate and met this product on the way, so other products may lie lower, and the barrier to it wasn't calculated. In that functional it lies at -6.46 eV from the clean slab and the free adsorbate.", "series": ["Core levels of the products of the adsorption of the compounds M(NMe2)4 on bare Mo(110), changing the central atom M", "Core levels of the products of the adsorption of Sn(NMe2)4 on the close-packed faces of bare metals, changing the metal", "Core levels of the products of the adsorption of Sn(NMe2)4 on the metals, nitrides and oxides that meet in selective deposition, changing the surface"], "slab": "The slab was cut from the bulk crystal, with 4 atomic layers. The lowest 2 are held at the bulk's places. Here its cell has 64 Mo, Sn, 8 C, 4 N and 24 H in all, on 1.12 nm², which makes 0.89 of the added species per nm².", "definition": "A binding energy is the energy that takes one electron out of that atom's core shell, with the other electrons relaxed and the nuclei held, as in the main line of an X-ray photoelectron spectrum (XPS). It counts from the Fermi level. For a shift from a gas, the clean face's work function is added. A shift is this line less the other, so that a positive one is a higher binding energy. Its initial-state part is the change in the depth of the shell's Kohn–Sham level without a hole, and its final-state part is the rest, which is negative where the hole is better screened. Satellites, multiplets and vibrations are left out.", "method": "Plane-wave PAW DFT in VASP 6.6.1, in r²SCAN, RPBE and PBEsol, all on that one structure, with a cutoff of 450 eV, real-space projectors, Gaussian smearing of 0.15 eV, a Γ-centred 3×3 mesh, and the Coulomb kernel cut off across the vacuum. The PAW files are Mo_sv, Sn_d, C, N_GW and H. Each energy is the difference of two self-consistent total energies, with and without the hole (ΔSCF). The hole is spherical and has no spin, and the rest of the core is frozen. The runs have no spin. The electron goes to the Fermi level. Our own classical correction, for a charge and its mirror image with the calculated dipole, takes out the repulsion of the hole's periodic images. Charges are Bader's, from critic2, and count the hole's own. They're only a rough guide to a shift, since a hole makes its atom's basin swell, and the border between two atoms of one element moves easily. So a species' gain of Bader electrons overstates what the hole draws from the slab, most of all where its atom is bonded to the surface. A bond here is a distance within about 0.4 Å of the sum of two covalent radii.", "scale": "The calculation gives only differences, so each functional is made to match one measured line of each element, which no shift depends on: Sn 3d5/2 at 484.9 eV from the Fermi level in white tin (as given by the X-Ray Data Booklet); N 1s at 405.52 eV in NH3 gas (as given by Jana and Herbert, 2023); C 1s at 290.84 eV in CH4 gas (as given by Wang and Chong, 2025); Mo 3d5/2 at 227.9 eV from the Fermi level in molybdenum (as given by the X-Ray Data Booklet).", "known_errors": "Our lab check was on faces of metals, clean and with atoms or small molecules. r²SCAN missed 19 measured shifts of the substrate's own top atoms by 0.07 eV on average, or 20% of their mean size (RPBE by 0.06 eV and PBEsol by 0.06 eV), and by 0.1 at most, and had the right sign in 15 of the 15 of 0.2 eV or more. It missed 34 binding energies by 0.20 eV on average, or 0.05% (RPBE by 0.26 eV and PBEsol by 0.27 eV), and by 0.7 at most. In a change of those from one species or surface to another it missed by 0.29 eV, or 23% of the changes' mean size. That met our own marks. It had no case like this one, with such a species on this sort of substrate, so these values' errors may be larger. The scale of Sn is set in a metallic crystal, and carries over to other materials less well. On such scales r²SCAN's binding energies of gases were off from measurements by -0.1 to +0.1 eV for Sn, -1.2 to -0.3 eV for Ti, -1.1 to -0.3 eV for Cr, +0.3 to +0.4 eV for Fe and +0.2 to +0.9 eV for Co (at most 0.3%), and no other element was tested. A distance between such a line and another element's has that error too, and shifts between like compounds should be surer. On the molecules by which we chose the PAW files, r²SCAN's shifts differed on average from those of all-electron PySCF, whose whole core relaxes, by 0.03 eV for Sn (1%; 5 molecules; 0.17 eV in the final-state part alone), 0.04 eV for N (1%; 8 molecules; 0.02 eV in the final-state part alone), 0.05 eV for C (1%; 10 molecules; 0.03 eV in the final-state part alone) and 0.17 eV for Mo (3%; 4 molecules; 0.04 eV in the final-state part alone). In tests on Al, Cu or Ru, a line moved by 0.02 eV on average and 0.07 at most with the holes twice as far apart, at the same coverage (6 holes, in PBEsol); by 0.01 eV on average and 0.02 at most with a finer k-mesh (6 holes, in PBEsol); by 0.04 eV on average and 0.14 at most with a cutoff of 600 eV and exact projectors (6 holes, in r²SCAN). At the top of a tall species the holes' distance moved one by 0.11 eV. No thicker slab of a metal was tested. No shift of a surface species from a free molecule was checked against measurements, and such a one also has the error of the face's vacuum level. The lines are for this coverage, and include the field of the species in the other cells. In three PBEsol tests outside metals, a quarter of the coverage moved a line by 0.14 to 0.37 eV, or 14 to 27% of the species' change to the vacuum level. A line also depends on its structure: bonds 0.02 Å shorter moved one molecule's Hf 4f by 0.22 eV.", "substrate": {"about": "Its own lines are of a hole in a supercell of 64 atoms of the bulk crystal, at the slab's calculated lattice. The scales' crystals have lattices of their own, so even a pure metal's line can differ a little from the one that sets its scale.", "binding_energy_eV": {"Mo 3d5/2": {"r²SCAN": 227.9, "RPBE": 227.9, "PBEsol": 227.9}}, "clean_face's_work_function_eV": {"r²SCAN": 4.63, "RPBE": 4.45, "PBEsol": 4.74}, "work_function_with_the_species_in_r²SCAN_eV": 3.25}, "lines": [{"line": "Sn 3d5/2", "atom": "Sn1", "which_is": "Sn in C4H12N2Sn, bonded to 2 N, and to 4 Mo of the surface", "atoms_like_it_with_itself": 1, "bond_lengths_ang": {"N": [2.07, 2.2], "surface Mo": [2.67, 2.88, 3.06, 3.07]}, "height_over_the_clean_face's_outermost_heavy_atom_ang": 2.3, "binding_energy_eV": {"r²SCAN": 485.16, "RPBE": 485.14, "PBEsol": 485.12}, "shifts": [{"from": "free Sn(NMe2)4's Sn bonded to 4 N", "eV": {"r²SCAN": -1.69, "RPBE": -1.73, "PBEsol": -1.47}, "initial-state_part_in_r²SCAN_eV": 1.05, "final-state_part_in_r²SCAN_eV": -2.74}], "in_r²SCAN": {"bader_charge_without_and_with_the_hole_e": [0.74, 0.65], "species'_gain_of_bader_electrons_with_the_hole": 1.04, "correction_for_the_hole's_images_already_included_eV": 0.0}}, {"line": "N 1s", "atom": "N2", "which_is": "N in C2H6N, bonded to 2 C, and to 2 Mo of the surface", "atoms_like_it_with_itself": 2, "bond_lengths_ang": {"C": [1.46, 1.47], "surface Mo": [2.15, 2.25]}, "height_over_the_clean_face's_outermost_heavy_atom_ang": 1.9, "binding_energy_eV": {"r²SCAN": 398.39, "RPBE": 398.45, "PBEsol": 398.61}, "shifts": [{"from": "free Sn(NMe2)4's N bonded to 2 C and Sn", "eV": {"r²SCAN": -0.35, "RPBE": -0.42, "PBEsol": -0.2}, "initial-state_part_in_r²SCAN_eV": 1.99, "final-state_part_in_r²SCAN_eV": -2.34}], "in_r²SCAN": {"bader_charge_without_and_with_the_hole_e": [-1.23, -1.2], "species'_gain_of_bader_electrons_with_the_hole": 0.65, "correction_for_the_hole's_images_already_included_eV": -0.01}}, {"line": "C 1s", "atom": "C3", "which_is": "C in C2H6N, bonded to 3 H and N", "atoms_like_it_with_itself": 4, "bond_lengths_ang": {"H": [1.1, 1.1, 1.1], "N": [1.47]}, "height_over_the_clean_face's_outermost_heavy_atom_ang": 2.8, "binding_energy_eV": {"r²SCAN": 285.44, "RPBE": 285.39, "PBEsol": 285.36}, "shifts": [{"from": "free Sn(NMe2)4's C bonded to 3 H and N", "eV": {"r²SCAN": -0.89, "RPBE": -1.05, "PBEsol": -0.85}, "initial-state_part_in_r²SCAN_eV": 1.59, "final-state_part_in_r²SCAN_eV": -2.48}], "in_r²SCAN": {"bader_charge_without_and_with_the_hole_e": [0.38, -0.77], "species'_gain_of_bader_electrons_with_the_hole": 0.64, "range_of_the_like_atoms'_initial-state_shifts_from_this_one_eV": [-0.12, 0.13], "correction_for_the_hole's_images_already_included_eV": -0.01}}, {"line": "N 1s", "atom": "N4", "which_is": "N in C4H12N2Sn, bonded to 2 C and Sn, and to Mo of the surface", "atoms_like_it_with_itself": 1, "bond_lengths_ang": {"C": [1.45, 1.46], "Sn": [2.2], "surface Mo": [2.31]}, "height_over_the_clean_face's_outermost_heavy_atom_ang": 2.4, "binding_energy_eV": {"r²SCAN": 398.43, "RPBE": 398.45, "PBEsol": 398.61}, "shifts": [{"from": "free Sn(NMe2)4's N bonded to 2 C and Sn", "eV": {"r²SCAN": -0.31, "RPBE": -0.42, "PBEsol": -0.2}, "initial-state_part_in_r²SCAN_eV": 2.06, "final-state_part_in_r²SCAN_eV": -2.37}], "in_r²SCAN": {"bader_charge_without_and_with_the_hole_e": [-1.26, -1.21], "species'_gain_of_bader_electrons_with_the_hole": 0.69, "correction_for_the_hole's_images_already_included_eV": -0.01}}, {"line": "N 1s", "atom": "N5", "which_is": "N in C4H12N2Sn, bonded to 2 C and Sn", "atoms_like_it_with_itself": 1, "bond_lengths_ang": {"C": [1.44, 1.45], "Sn": [2.07]}, "height_over_the_clean_face's_outermost_heavy_atom_ang": 4.3, "doubt": "With a hole in every cell the work function is under 2 eV, so the species probably draws too many electrons. In one such test, putting the holes twice as far apart cut those by 30%, and the line by 0.11 eV. The hole draws much of an electron from the slab, although it lies over 4 Å above the surface. That state may be weak in a spectrum, whose main line would then lie higher.", "binding_energy_eV": {"r²SCAN": 397.93, "RPBE": 397.95, "PBEsol": 398.08}, "shifts": [{"from": "free Sn(NMe2)4's N bonded to 2 C and Sn", "eV": {"r²SCAN": -0.82, "RPBE": -0.92, "PBEsol": -0.73}, "initial-state_part_in_r²SCAN_eV": 1.28, "final-state_part_in_r²SCAN_eV": -2.1}], "in_r²SCAN": {"bader_charge_without_and_with_the_hole_e": [-1.24, -1.18], "species'_gain_of_bader_electrons_with_the_hole": 0.81, "correction_for_the_hole's_images_already_included_eV": -0.08}}, {"line": "C 1s", "atom": "C6", "which_is": "C in C4H12N2Sn, bonded to 3 H and N", "atoms_like_it_with_itself": 4, "bond_lengths_ang": {"H": [1.09, 1.1, 1.11], "N": [1.44]}, "height_over_the_clean_face's_outermost_heavy_atom_ang": 5.3, "doubt": "With a hole in every cell the work function is under 2 eV, so the species probably draws too many electrons. In one such test, putting the holes twice as far apart cut those by 30%, and the line by 0.11 eV. The hole draws much of an electron from the slab, although it lies over 4 Å above the surface. That state may be weak in a spectrum, whose main line would then lie higher.", "binding_energy_eV": {"r²SCAN": 286.13, "RPBE": 286.12, "PBEsol": 286.07}, "shifts": [{"from": "free Sn(NMe2)4's C bonded to 3 H and N", "eV": {"r²SCAN": -0.2, "RPBE": -0.32, "PBEsol": -0.13}, "initial-state_part_in_r²SCAN_eV": 1.37, "final-state_part_in_r²SCAN_eV": -1.57}], "in_r²SCAN": {"bader_charge_without_and_with_the_hole_e": [0.38, -0.75], "species'_gain_of_bader_electrons_with_the_hole": 0.78, "range_of_the_like_atoms'_initial-state_shifts_from_this_one_eV": [-0.08, 0.4], "correction_for_the_hole's_images_already_included_eV": -0.16}}, {"line": "Mo 3d5/2", "atom": "Mo7", "which_is": "surface Mo bonded to 10 Mo, and to N and Sn of the species", "atoms_like_it_with_itself": 3, "bond_lengths_ang": {"Mo": "2.67 to 3.28", "species N": [2.27], "species Sn": [3.06]}, "height_over_the_clean_face's_outermost_heavy_atom_ang": 0.2, "binding_energy_eV": {"r²SCAN": 227.78, "RPBE": 227.77, "PBEsol": 227.77}, "shifts": [{"from": "the substrate's own line", "eV": {"r²SCAN": -0.11, "RPBE": -0.13, "PBEsol": -0.12}, "initial-state_part_in_r²SCAN_eV": 0.0, "final-state_part_in_r²SCAN_eV": -0.11}], "in_r²SCAN": {"bader_charge_without_and_with_the_hole_e": [0.26, -0.18], "range_of_the_like_atoms'_initial-state_shifts_from_this_one_eV": [-0.05, 0.03], "correction_for_the_hole's_images_already_included_eV": 0.0}}, {"line": "Mo 3d5/2", "atom": "Mo8", "which_is": "surface Mo bonded to 10 Mo, and to N of the species", "atoms_like_it_with_itself": 2, "bond_lengths_ang": {"Mo": "2.66 to 3.18", "species N": [2.15]}, "height_over_the_clean_face's_outermost_heavy_atom_ang": 0.1, "binding_energy_eV": {"r²SCAN": 227.74, "RPBE": 227.72, "PBEsol": 227.72}, "shifts": [{"from": "the substrate's own line", "eV": {"r²SCAN": -0.16, "RPBE": -0.18, "PBEsol": -0.17}, "initial-state_part_in_r²SCAN_eV": -0.06, "final-state_part_in_r²SCAN_eV": -0.1}], "in_r²SCAN": {"bader_charge_without_and_with_the_hole_e": [0.27, -0.19], "correction_for_the_hole's_images_already_included_eV": 0.0}}, {"line": "Mo 3d5/2", "atom": "Mo9", "which_is": "surface Mo bonded to 10 Mo, and to Sn of the species", "atoms_like_it_with_itself": 1, "bond_lengths_ang": {"Mo": "2.66 to 3.23", "species Sn": [2.67]}, "height_over_the_clean_face's_outermost_heavy_atom_ang": 0.0, "binding_energy_eV": {"r²SCAN": 227.6, "RPBE": 227.6, "PBEsol": 227.61}, "shifts": [{"from": "the substrate's own line", "eV": {"r²SCAN": -0.29, "RPBE": -0.29, "PBEsol": -0.29}, "initial-state_part_in_r²SCAN_eV": -0.24, "final-state_part_in_r²SCAN_eV": -0.05}], "in_r²SCAN": {"bader_charge_without_and_with_the_hole_e": [-0.02, -0.48], "correction_for_the_hole's_images_already_included_eV": 0.0}}], "agreement_of_the_functionals": {"shifts_whose_sign_they_agree_on": 9, "shifts_whose_sign_they_disagree_on": 0, "their_mean_span": "0.15 eV, or 27% of the shifts' mean size"}, "clean_face's_top_atoms'_binding_energies_in_r²SCAN_eV": ["Mo bonded to 10 Mo, 0.0 Å deep: 227.71", "Mo bonded to 14 Mo, 2.1 Å deep: 228.03"], "structure": {"about": "In Å, with z along the outward normal. The atoms with lines are numbered, and the rest of the species and the slab's nearest atoms follow.", "cell_ang": [[10.891, 0.0, 0.0], [-3.63, 10.268, 0.0], [0.0, 0.0, 23.0]], "atoms": ["Sn1 0.00 0.00 0.00", "N2 -3.24 1.54 -0.41", "C3 1.47 -3.13 0.48", "N4 1.31 1.76 0.08", "N5 -0.35 -0.23 2.03", "C6 0.63 0.15 3.03", "Mo7 1.85 -1.19 -2.12", "Mo8 2.89 -3.65 -2.21", "Mo9 -0.82 -1.11 -2.29", "C -3.19 2.73 0.44", "C -3.50 0.42 0.50", "H -2.44 2.61 1.24", "H -4.16 2.94 0.91", "H -2.91 3.65 -0.11", "H -3.46 -0.55 -0.02", "H -4.49 0.51 0.96", "H -2.74 0.38 1.30", "C 3.58 -2.12 0.45", "N 2.47 -2.53 -0.41", "H 4.37 -1.58 -0.09", "H 4.07 -2.99 0.92", "H 3.22 -1.46 1.25", "H 1.87 -4.04 0.95", "H 1.18 -2.42 1.28", "H 0.54 -3.40 -0.04", "C -1.11 -1.39 2.44", "H 1.36 -0.64 3.24", "H 1.18 1.04 2.71", "H 0.13 0.40 3.98", "H -0.46 -2.23 2.76", "H -1.73 -1.76 1.62", "H -1.76 -1.15 3.28", "C 0.78 2.99 0.64", "C 2.70 1.60 0.46", "H 0.84 3.00 1.74", "H -0.26 3.13 0.35", "H 1.36 3.87 0.28", "H 3.06 0.59 0.23", "H 2.88 1.79 1.53", "H 3.35 2.34 -0.07", "Mo -4.44 1.54 -2.20", "Mo -1.76 1.38 -2.10", "Mo -2.60 4.04 -2.33", "Mo 4.64 -1.08 -2.33", "Mo 1.04 1.53 -2.21", "Mo 0.06 -3.68 -2.32", "Mo 3.77 1.47 -2.24", "Mo -3.53 -1.14 -2.32", "Mo 3.70 -2.38 -4.40", "Mo 0.10 0.18 -4.42", "Mo 5.56 -3.68 -2.30", "Mo -1.73 -2.40 -4.45", "Mo 3.71 -6.20 -2.27", "Mo 1.02 -2.40 -4.40", "Mo 1.92 -4.98 -4.42", "Mo 2.80 0.20 -4.40", "Mo 6.48 -6.19 -2.33", "Mo -2.65 0.19 -4.40", "Mo 4.62 -4.95 -4.41", "Mo -2.62 -3.66 -2.29", "Mo -5.36 4.05 -2.30"]}, "run_times": ["the ground state of a slab in VASP, in PBEsol and then RPBE and then r²SCAN (101 atoms): 4,115 s on 16 vCPUs (AMD EPYC).", "a core hole of a slab in VASP, in PBEsol and then RPBE and then r²SCAN, 9 runs (101 atoms): 2,587 to 4,336 s each on 16 vCPUs (AMD EPYC)."]}